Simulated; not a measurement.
{"formula": "Rh4InSn6", "space_group": "I-42m", "property": "relaxed structure and formation energy", "method": {"name": "r²SCAN", "program": "dft", "known_error": "On alloys and other crystals with few anions or none in our tests, it missed measured formation enthalpies by 0.05 eV per atom and volumes by 1.5% on average. Its competing phases and elements may have used any of our builds. Put on one zero, their energies agreed within 0.13 meV per atom in nine of ten, but about one magnetic run in fifty ended in another state."}, "notes": ["A learned potential took the relaxation's first steps, and DFT finished it. No distortion of lower symmetry was looked for, except any that an order of spins or orbitals brings, so the crystal may be unstable against one.", "The values with spin–orbit coupling rest on a further run, with no atom moved. All the others leave it out.", "The hull is built from a list of measured and predicted phases of these elements, in the same method. Most of those were relaxed by a learned potential and then loosely by DFT, which in a few left the potential's cell as it was.", "In our tests the cohesive energies of 22 transition metals missed by 0.4 eV per atom on average, and a compound carries its elements' errors in proportion.", "The states at the Fermi level are averaged over about 0.1 eV.", "A label such as Sn1 counts that element's sites, in the structure's order.", "The formation energy is relative to fcc Rh, tetragonal In and grey Sn.", "Our list of phases has no other structure of this formula, so none was compared.", "r²SCAN puts grey tin, the reference for Sn, about 0.1 eV per atom too far below white tin, the metal (against the real difference in Mehl et al., arXiv:2010.07168). So a metal's formation energy can be about 0.1 eV too high for each Sn atom, as our fit to measured intermetallics also finds, with a wide scatter. That changes its energy above the hull only where elemental Sn is a competing phase."], "values": {"formation_energy_eV_per_atom": -0.393, "energy_above_hull_meV_per_atom": 50, "cohesive_energy_eV_per_atom": 4.37, "band_gap_eV": 0.0, "states_at_fermi_level_per_eV_per_atom": 0.37, "unenhanced_sommerfeld_coefficient_mJ_per_K2_per_mol_of_atoms": 0.87, "density_g_per_cm3": 8.89, "volume_Å3_per_atom": 21.05, "magnetic_order": "none", "formation_energy_with_spin_orbit_eV_per_atom": -0.389, "band_gap_with_spin_orbit_eV": 0.0, "states_at_fermi_level_with_spin_orbit_per_eV_per_atom": 0.37, "dimensions_of_bonding": 3, "is_polar": false, "nearest_neighbours_Å": {"Rh–Sn": 2.59, "Rh–In": 3.13}, "neighbours": {"Rh": "6 Sn at 2.59 to 2.78 Å, 2 Rh at 2.98 Å and 1 In at 3.13 Å", "In": "4 Rh at 3.13 Å and 8 Sn (4 at 3.24 and 4 at 3.45 Å)", "Sn1": "4 Rh at 2.62 Å, 4 Sn at 3.29 Å and 2 In at 3.45 Å", "Sn2": "4 Rh (1 at 2.59, 2 at 2.71 and 1 at 2.78 Å), 3 Sn (1 at 3.08 and 2 at 3.29 Å) and 1 In at 3.24 Å"}, "lowest_mixture_of_other_formulas": [{"formula": "Rh5Sn7", "space_group": "I4mm", "share_of_atoms": 0.485, "formation_energy_eV_per_atom": -0.453, "structure_is_by_analogy": true}, {"formula": "Rh3In3Sn4", "space_group": "Im-3m", "share_of_atoms": 0.303, "formation_energy_eV_per_atom": -0.452, "structure_is_from": "our own calculations"}, {"formula": "RhSn2", "space_group": "Fm-3m", "share_of_atoms": 0.212, "formation_energy_eV_per_atom": -0.407, "structure_is_by_analogy": true}], "energy_above_that_mixture_meV_per_atom": 50}, "structure": {"cell": {"a": 6.896, "c": 9.735}, "sites": [["Rh", "8i", 0.1879, 0.1879, 0.424], ["In", "2a", 0, 0, 0], ["Sn", "4c", 0, 0.5, 0], ["Sn", "8i", 0.1578, 0.1578, 0.7075]], "relaxed_in": "r²SCAN", "before_relaxation": {"source": "a calculated one from the Alexandria database", "space_group": "I-42m", "cell": {"a": 6.962, "c": 9.815}, "sites": [["Rh", "8i", 0.1824, 0.1824, 0.423], ["In", "2a", 0, 0, 0], ["Sn", "4c", 0, 0.5, 0], ["Sn", "8i", 0.1616, 0.1616, 0.7085]]}}, "notes_on_the_results": {"notes": ["The relaxed crystal is itself among the listed phases, one from Alexandria.", "No lower state came from starting with parallel or opposed spins."]}, "run_times": {"relaxation_and_ground_state": ["The learned potential PET-MAD, first guess at the structure, which DFT may not use (11 atoms): 11 s on 4 vCPUs (AMD EPYC).", "r²SCAN single point, 8 runs (11 atoms): from 8 s (5×5×5 k-mesh, light settings) to 29 s (5×5×5 k-mesh, spin-polarised, light settings) on 4 vCPUs, summing to 2.6 min.", "r²SCAN single point, 4 runs (spin-polarised, light settings): from 13 s (11 atoms, 5×5×5 k-mesh) to 16 s (22 atoms, 72 k-points) on 16 vCPUs, summing to 55 s.", "r²SCAN relaxation (11 atoms, 192 k-points, 6 steps): 17 s on 16 vCPUs (AMD EPYC).", "r²SCAN single point with band energies (11 atoms, 192 k-points, bands at 106 k-points): 13 s on 16 vCPUs (AMD EPYC).", "r²SCAN single point with density of states (11 atoms, 75 k-points, 600-point k-mesh for the density of states): 48 s on 4 vCPUs (Intel Xeon).", "r²SCAN+SOC single point with density of states (11 atoms, 75 k-points, 600-point k-mesh for the density of states): 29 s on 16 vCPUs (AMD EPYC).", "Together these used 45 vCPU-minutes."]}}